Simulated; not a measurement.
{"formula": "BiVO2(SeO3)2", "space_group": "P2_1/c", "property": "a calculation that gave no result", "of": "the gap in a hybrid made for molecules, with unscreened exchange at long range", "method": {"name": "a long-range corrected hybrid, starting from the crystal as relaxed in r²SCAN", "program": "The DFT code and perhaps", "settings": {"hybrid": "CAM-B3LYP"}, "in_general": "CAM-B3LYP (Yanai et al., 2004) and LC-ωPBE (Vydrov and Scuseria, 2006) lack a crystal's screening. Spin–orbit coupling and zero-point motion are left out. Allowing for those, in our tests CAM-B3LYP's gaps were 1 to 3 eV too wide in semiconductors and main-group oxides, and LC-ωPBE's 4 to 5, reaching 5 and 7 with partly filled d shells. CAM-B3LYP was within about 1 eV in alkali halides and alkaline-earth fluorides. The DFT code gives the levels and the moments. Our own scripts find the band edges, taking levels between the k-mesh's points from a like hybrid of shorter range."}, "notes": ["Its times may leave out other runs that it had begun."], "structure": {"cell": {"a": 6.836, "b": 7.13, "c": 27.323, "beta": 90.32}, "sites": [["Bi", "4e", 0.0726, 0.234, 0.2876], ["Bi", "4e", 0.3831, 0.7288, 0.3197], ["V", "4e", 0.3692, 0.0387, 0.5565], ["V", "4e", 0.394, 0.5216, 0.5583], ["Se", "4e", 0.0193, 0.2497, 0.4244], ["Se", "4e", 0.111, 0.2336, 0.1686], ["Se", "4e", 0.2096, 0.7488, 0.9565], ["Se", "4e", 0.4577, 0.7343, 0.1824], ["O", "4e", 0.0111, 0.5911, 0.8015], ["O", "4e", 0.0269, 0.564, 0.3033], ["O", "4e", 0.0424, 0.7373, 0.1352], ["O", "4e", 0.1065, 0.5617, 0.0522], ["O", "4e", 0.1122, 0.5586, 0.5561], ["O", "4e", 0.2006, 0.7443, 0.396], ["O", "4e", 0.3062, 0.2471, 0.0375], ["O", "4e", 0.3081, 0.2213, 0.2077], ["O", "4e", 0.3076, 0.7314, 0.2319], ["O", "4e", 0.3617, 0.5606, 0.4712], ["O", "4e", 0.3642, 0.558, 0.968], ["O", "4e", 0.3721, 0.0622, 0.3055], ["O", "4e", 0.373, 0.0947, 0.803], ["O", "4e", 0.4075, 0.0698, 0.6145], ["O", "4e", 0.4318, 0.0432, 0.1148], ["O", "4e", 0.4374, 0.7515, 0.5585]], "relaxed_in": "r²SCAN", "starting_structure": "a measured one from the Crystallography Open Database"}, "notes_on_the_results": {"notes": ["The run of CAM-B3LYP didn't finish."]}, "run_times": {"this_calculation": ["CAM-B3LYP single point (96 atoms, 9 k-points): 12 min on 32 vCPUs (AMD EPYC).", "The DFT code, double-range-separated hybrid single point with band energies, unfinished (96 atoms, 9 k-points, bands at 3 k-points): 13 h on 32 vCPUs (AMD EPYC).", "Together these used 406 vCPU-hours."]}}